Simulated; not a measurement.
{"series": "dissociative adsorption, as the site's atoms change (reaction: SiH₂Cl₂(g) → SiH₂Cl* + Cl*; crystal: Si; face: (001)-2×1; cover of the other sites: H; site: the two atoms of one dimer)", "what_changes": "the site's atoms", "about": "These values are gathered from the members' own records, and the series may have further members that aren't given here. A pair of members is compared in the methods that have both. The methods disagree on it if two put it in opposite orders, each by more than any stated margin, and it's otherwise too close to tell if one is within that margin. Signs are counted likewise. A percentage is null where the mean size is within the margin. Agreement between methods doesn't show that they're right.", "quantities": [{"quantity": "the barrier from the lowest earlier minimum on the surface to the saddle, in eV", "methods_and_checks": [{"for": ["at the two atoms of one dimer (bare Ge and bare Ge)", "at the two atoms of one dimer (bare Si and bare Ge)"], "about": "Plane-wave PAW DFT on slabs in the DFT code, with no zero-point terms. A learned potential proposed the structures, r²SCAN+rVV10 converged them, and any other method is a single point on those. This sort of step missed our check against measurements. Against 3 measured activation energies of hydrides' and HCl's sticking on Si(001) and Ge(001), with zero-point terms added and the lowest of our mechanisms for each, r²SCAN+rVV10 was off by 0.33 eV on average (98% of their mean size), and too low in each. On the same structures the error was 0.26 eV (77%) in HSE06-D3(BJ), 0.21 eV (62%) in rev-vdW-DF2, 0.19 eV (57%) in RPBE. An apparent activation energy of sticking is only a rough measure of the saddle's energy from the gas. RPBE has no dispersion term, so can put a state that dispersion binds, as it does a large adsorbed molecule, far too high. The methods' agreement is therefore also counted without it."}, {"for": ["at the two atoms of one dimer (bare Si and bare As)", "at the two atoms of one dimer (bare Si and bare C)", "at the two atoms of one dimer (bare Si and bare Ga)", "at the two atoms of one dimer (bare Si and bare P)", "at the two atoms of one dimer (bare Si and bare Sb)", "at the two atoms of one dimer (bare Si and bare Si)", "at the two atoms of one dimer (bare Si and bare Sn)"], "about": "Plane-wave PAW DFT on slabs in the DFT code, with no zero-point terms. A learned potential proposed the structures, r²SCAN+rVV10 converged them, and any other method is a single point on those. This sort of step missed our check against measurements. Against 3 measured activation energies of hydrides' and HCl's sticking on Si(001) and Ge(001), with zero-point terms added and the lowest of our mechanisms for each, r²SCAN+rVV10 was off by 0.33 eV on average (98% of their mean size), and too low in each. On the same structures the error was 0.26 eV (77%) in HSE06-D3(BJ), 0.21 eV (62%) in rev-vdW-DF2, 0.19 eV (57%) in RPBE. An apparent activation energy of sticking is only a rough measure of the saddle's energy from the gas. RPBE has no dispersion term, so can put a state that dispersion binds, as it does a large adsorbed molecule, far too high. The methods' agreement is therefore also counted without it. A value “on a cluster” is a hybrid's on the slab, corrected to the named method on a cluster that is cut from it, and so isn't independent of that hybrid's."}], "members": [{"member": "at the two atoms of one dimer (bare Ge and bare Ge)", "r²SCAN+rVV10": 0.29, "HSE06-D3(BJ)": 0.3, "rev-vdW-DF2": 0.38, "RPBE": 0.44, "ωB97M-V": 0.42}, {"member": "at the two atoms of one dimer (bare Si and bare As)", "note": "Its own record lists a doubt.", "r²SCAN+rVV10": 0.66, "HSE06-D3(BJ)": 0.6, "rev-vdW-DF2": 0.63, "RPBE": 0.89, "ωB97M-V on a cluster": 0.74}, {"member": "at the two atoms of one dimer (bare Si and bare C)", "r²SCAN+rVV10": 0.08, "CCSD(T) on a cluster": 0.19, "HSE06-D3(BJ)": 0.03, "rev-vdW-DF2": 0.09, "RPBE": 0.14, "ωB97M-V": 0.08}, {"member": "at the two atoms of one dimer (bare Si and bare Ga)", "r²SCAN+rVV10": 0.45, "HSE06-D3(BJ)": 0.46, "rev-vdW-DF2": 0.38, "RPBE": 0.5, "ωB97M-V on a cluster": 0.59}, {"member": "at the two atoms of one dimer (bare Si and bare Ge)", "r²SCAN+rVV10": 0.12, "HSE06-D3(BJ)": 0.12, "rev-vdW-DF2": 0.18, "RPBE": 0.17, "ωB97M-V": 0.21}, {"member": "at the two atoms of one dimer (bare Si and bare P)", "note": "Its own record lists a doubt. The program warned of one of its states in HSE06-D3(BJ).", "r²SCAN+rVV10": 1.04, "HSE06-D3(BJ)": 0.99, "rev-vdW-DF2": 0.94, "RPBE": 1.1}, {"member": "at the two atoms of one dimer (bare Si and bare Sb)", "note": "Other bonds changed too, so its value isn't this step's."}, {"member": "at the two atoms of one dimer (bare Si and bare Si)", "r²SCAN+rVV10": 0.05, "CCSD(T) on a cluster": 0.12, "HSE06-D3(BJ)": 0.01, "rev-vdW-DF2": 0.08, "RPBE": 0.07, "ωB97M-V on a cluster": 0.1}, {"member": "at the two atoms of one dimer (bare Si and bare Sn)", "note": "Its own record lists a doubt.", "r²SCAN+rVV10": 0.37, "HSE06-D3(BJ)": 0.4, "rev-vdW-DF2": 0.45, "RPBE": 0.44, "ωB97M-V on a cluster": 0.51}], "agreement": {"margin": 0.03, "all methods but RPBE and ωB97M-V on a cluster and CCSD(T) on a cluster": {"on_each_member's_sign": {"agree": 6, "disagree": 0, "too_close_to_tell": 2}, "on_each_pair's_order": {"agree": 25, "disagree": 1, "too_close_to_tell": 2}}, "all methods": {"on_each_member's_sign": {"agree": 6, "disagree": 0, "too_close_to_tell": 2}, "on_each_pair's_order": {"agree": 23, "disagree": 1, "too_close_to_tell": 4}}, "HSE06-D3(BJ) against r²SCAN+rVV10": {"on_each_member's_sign": {"agree": 6, "disagree": 0, "too_close_to_tell": 2}, "on_each_pair's_order": {"agree": 27, "disagree": 0, "too_close_to_tell": 1}, "mean_difference": -0.0188, "mean_absolute_difference_as_percent_of_the_mean_size": 8.2, "mean_absolute_difference_in_changes_between_members_as_percent_of_their_mean_size": 10.6}, "rev-vdW-DF2 against r²SCAN+rVV10": {"on_each_member's_sign": {"agree": 8, "disagree": 0}, "on_each_pair's_order": {"agree": 25, "disagree": 1, "too_close_to_tell": 2}, "mean_difference": 0.00875, "mean_absolute_difference_as_percent_of_the_mean_size": 15.4, "mean_absolute_difference_in_changes_between_members_as_percent_of_their_mean_size": 21.7}, "ωB97M-V against r²SCAN+rVV10": {"on_each_member's_sign": {"agree": 3, "disagree": 0}, "on_each_pair's_order": {"agree": 3, "disagree": 0}, "mean_difference": 0.0733, "mean_absolute_difference_as_percent_of_the_mean_size": 44.9, "mean_absolute_difference_in_changes_between_members_as_percent_of_their_mean_size": 61.9}, "RPBE against r²SCAN+rVV10": {"on_each_member's_sign": {"agree": 8, "disagree": 0}, "on_each_pair's_order": {"agree": 25, "disagree": 0, "too_close_to_tell": 3}, "mean_difference": 0.0863, "mean_absolute_difference_as_percent_of_the_mean_size": 22.5, "mean_absolute_difference_in_changes_between_members_as_percent_of_their_mean_size": 18.6}, "ωB97M-V on a cluster against r²SCAN+rVV10": {"on_each_member's_sign": {"agree": 4, "disagree": 0}, "on_each_pair's_order": {"agree": 6, "disagree": 0}, "mean_difference": 0.102, "mean_absolute_difference_as_percent_of_the_mean_size": 26.8, "mean_absolute_difference_in_changes_between_members_as_percent_of_their_mean_size": 17.3}, "CCSD(T) on a cluster against r²SCAN+rVV10": {"on_each_member's_sign": {"agree": 2, "disagree": 0}, "on_each_pair's_order": {"agree": 0, "disagree": 0, "too_close_to_tell": 1}, "mean_difference": 0.09, "mean_absolute_difference_as_percent_of_the_mean_size": 138.5, "mean_absolute_difference_in_changes_between_members_as_percent_of_their_mean_size": null}}}, {"quantity": "the largest rise on the whole way from the reactants to the products, any desorption included, in eV", "methods_and_checks": [{"for": ["at the two atoms of one dimer (bare Ge and bare Ge)", "at the two atoms of one dimer (bare Si and bare Ge)"], "about": "Plane-wave PAW DFT on slabs in the DFT code, with no zero-point terms. A learned potential proposed the structures, r²SCAN+rVV10 converged them, and any other method is a single point on those. This sort of step missed our check against measurements. Against 3 measured activation energies of hydrides' and HCl's sticking on Si(001) and Ge(001), with zero-point terms added and the lowest of our mechanisms for each, r²SCAN+rVV10 was off by 0.33 eV on average (98% of their mean size), and too low in each. On the same structures the error was 0.26 eV (77%) in HSE06-D3(BJ), 0.21 eV (62%) in rev-vdW-DF2, 0.19 eV (57%) in RPBE. An apparent activation energy of sticking is only a rough measure of the saddle's energy from the gas. RPBE has no dispersion term, so can put a state that dispersion binds, as it does a large adsorbed molecule, far too high. The methods' agreement is therefore also counted without it."}, {"for": ["at the two atoms of one dimer (bare Si and bare As)", "at the two atoms of one dimer (bare Si and bare C)", "at the two atoms of one dimer (bare Si and bare Ga)", "at the two atoms of one dimer (bare Si and bare P)", "at the two atoms of one dimer (bare Si and bare Sb)", "at the two atoms of one dimer (bare Si and bare Si)", "at the two atoms of one dimer (bare Si and bare Sn)"], "about": "Plane-wave PAW DFT on slabs in the DFT code, with no zero-point terms. A learned potential proposed the structures, r²SCAN+rVV10 converged them, and any other method is a single point on those. This sort of step missed our check against measurements. Against 3 measured activation energies of hydrides' and HCl's sticking on Si(001) and Ge(001), with zero-point terms added and the lowest of our mechanisms for each, r²SCAN+rVV10 was off by 0.33 eV on average (98% of their mean size), and too low in each. On the same structures the error was 0.26 eV (77%) in HSE06-D3(BJ), 0.21 eV (62%) in rev-vdW-DF2, 0.19 eV (57%) in RPBE. An apparent activation energy of sticking is only a rough measure of the saddle's energy from the gas. RPBE has no dispersion term, so can put a state that dispersion binds, as it does a large adsorbed molecule, far too high. The methods' agreement is therefore also counted without it. A value “on a cluster” is a hybrid's on the slab, corrected to the named method on a cluster that is cut from it, and so isn't independent of that hybrid's."}], "members": [{"member": "at the two atoms of one dimer (bare Ge and bare Ge)", "r²SCAN+rVV10": 0.29, "HSE06-D3(BJ)": 0.3, "rev-vdW-DF2": 0.38, "RPBE": 0.52, "ωB97M-V": 0.42}, {"member": "at the two atoms of one dimer (bare Si and bare As)", "note": "Its own record lists a doubt.", "r²SCAN+rVV10": 0.66, "HSE06-D3(BJ)": 0.6, "rev-vdW-DF2": 0.63, "RPBE": 1.17, "ωB97M-V on a cluster": 0.74}, {"member": "at the two atoms of one dimer (bare Si and bare C)", "r²SCAN+rVV10": 0.08, "CCSD(T) on a cluster": 0.19, "HSE06-D3(BJ)": 0.07, "rev-vdW-DF2": 0.09, "RPBE": 0.34, "ωB97M-V": 0.08}, {"member": "at the two atoms of one dimer (bare Si and bare Ga)", "r²SCAN+rVV10": 0.45, "HSE06-D3(BJ)": 0.46, "rev-vdW-DF2": 0.38, "RPBE": 0.6, "ωB97M-V on a cluster": 0.59}, {"member": "at the two atoms of one dimer (bare Si and bare Ge)", "r²SCAN+rVV10": 0.12, "HSE06-D3(BJ)": 0.12, "rev-vdW-DF2": 0.18, "RPBE": 0.3, "ωB97M-V": 0.21}, {"member": "at the two atoms of one dimer (bare Si and bare P)", "note": "Its own record lists a doubt. The program warned of one of its states in HSE06-D3(BJ).", "r²SCAN+rVV10": 1.04, "HSE06-D3(BJ)": 0.99, "rev-vdW-DF2": 0.94, "RPBE": 1.29}, {"member": "at the two atoms of one dimer (bare Si and bare Sb)", "note": "Other bonds changed too, so its value isn't this step's."}, {"member": "at the two atoms of one dimer (bare Si and bare Si)", "r²SCAN+rVV10": 0.05, "CCSD(T) on a cluster": 0.12, "HSE06-D3(BJ)": 0.01, "rev-vdW-DF2": 0.08, "RPBE": 0.19, "ωB97M-V on a cluster": 0.1}, {"member": "at the two atoms of one dimer (bare Si and bare Sn)", "note": "Its own record lists a doubt.", "r²SCAN+rVV10": 0.37, "HSE06-D3(BJ)": 0.4, "rev-vdW-DF2": 0.45, "RPBE": 0.55, "ωB97M-V on a cluster": 0.51}], "agreement": {"margin": 0.03, "all methods but RPBE and ωB97M-V on a cluster and CCSD(T) on a cluster": {"on_each_member's_sign": {"agree": 7, "disagree": 0, "too_close_to_tell": 1}, "on_each_pair's_order": {"agree": 25, "disagree": 1, "too_close_to_tell": 2}}, "all methods": {"on_each_member's_sign": {"agree": 7, "disagree": 0, "too_close_to_tell": 1}, "on_each_pair's_order": {"agree": 23, "disagree": 2, "too_close_to_tell": 3}}, "HSE06-D3(BJ) against r²SCAN+rVV10": {"on_each_member's_sign": {"agree": 7, "disagree": 0, "too_close_to_tell": 1}, "on_each_pair's_order": {"agree": 27, "disagree": 0, "too_close_to_tell": 1}, "mean_difference": -0.0138, "mean_absolute_difference_as_percent_of_the_mean_size": 6.9, "mean_absolute_difference_in_changes_between_members_as_percent_of_their_mean_size": 10.0}, "rev-vdW-DF2 against r²SCAN+rVV10": {"on_each_member's_sign": {"agree": 8, "disagree": 0}, "on_each_pair's_order": {"agree": 25, "disagree": 1, "too_close_to_tell": 2}, "mean_difference": 0.00875, "mean_absolute_difference_as_percent_of_the_mean_size": 15.4, "mean_absolute_difference_in_changes_between_members_as_percent_of_their_mean_size": 21.7}, "ωB97M-V against r²SCAN+rVV10": {"on_each_member's_sign": {"agree": 3, "disagree": 0}, "on_each_pair's_order": {"agree": 3, "disagree": 0}, "mean_difference": 0.0733, "mean_absolute_difference_as_percent_of_the_mean_size": 44.9, "mean_absolute_difference_in_changes_between_members_as_percent_of_their_mean_size": 61.9}, "RPBE against r²SCAN+rVV10": {"on_each_member's_sign": {"agree": 8, "disagree": 0}, "on_each_pair's_order": {"agree": 25, "disagree": 1, "too_close_to_tell": 2}, "mean_difference": 0.237, "mean_absolute_difference_as_percent_of_the_mean_size": 62.1, "mean_absolute_difference_in_changes_between_members_as_percent_of_their_mean_size": 31.2}, "ωB97M-V on a cluster against r²SCAN+rVV10": {"on_each_member's_sign": {"agree": 4, "disagree": 0}, "on_each_pair's_order": {"agree": 6, "disagree": 0}, "mean_difference": 0.102, "mean_absolute_difference_as_percent_of_the_mean_size": 26.8, "mean_absolute_difference_in_changes_between_members_as_percent_of_their_mean_size": 17.3}, "CCSD(T) on a cluster against r²SCAN+rVV10": {"on_each_member's_sign": {"agree": 2, "disagree": 0}, "on_each_pair's_order": {"agree": 0, "disagree": 0, "too_close_to_tell": 1}, "mean_difference": 0.09, "mean_absolute_difference_as_percent_of_the_mean_size": 138.5, "mean_absolute_difference_in_changes_between_members_as_percent_of_their_mean_size": null}}}, {"quantity": "the saddle's energy from the gas, in eV", "methods_and_checks": [{"for": ["at the two atoms of one dimer (bare Ge and bare Ge)", "at the two atoms of one dimer (bare Si and bare Ge)"], "about": "Plane-wave PAW DFT on slabs in the DFT code, with no zero-point terms. A learned potential proposed the structures, r²SCAN+rVV10 converged them, and any other method is a single point on those. This sort of step missed our check against measurements. Against 3 measured activation energies of hydrides' and HCl's sticking on Si(001) and Ge(001), with zero-point terms added and the lowest of our mechanisms for each, r²SCAN+rVV10 was off by 0.33 eV on average (98% of their mean size), and too low in each. On the same structures the error was 0.26 eV (77%) in HSE06-D3(BJ), 0.21 eV (62%) in rev-vdW-DF2, 0.19 eV (57%) in RPBE. An apparent activation energy of sticking is only a rough measure of the saddle's energy from the gas. RPBE has no dispersion term, so can put a state that dispersion binds, as it does a large adsorbed molecule, far too high. The methods' agreement is therefore also counted without it."}, {"for": ["at the two atoms of one dimer (bare Si and bare As)", "at the two atoms of one dimer (bare Si and bare C)", "at the two atoms of one dimer (bare Si and bare Ga)", "at the two atoms of one dimer (bare Si and bare P)", "at the two atoms of one dimer (bare Si and bare Sb)", "at the two atoms of one dimer (bare Si and bare Si)", "at the two atoms of one dimer (bare Si and bare Sn)"], "about": "Plane-wave PAW DFT on slabs in the DFT code, with no zero-point terms. A learned potential proposed the structures, r²SCAN+rVV10 converged them, and any other method is a single point on those. This sort of step missed our check against measurements. Against 3 measured activation energies of hydrides' and HCl's sticking on Si(001) and Ge(001), with zero-point terms added and the lowest of our mechanisms for each, r²SCAN+rVV10 was off by 0.33 eV on average (98% of their mean size), and too low in each. On the same structures the error was 0.26 eV (77%) in HSE06-D3(BJ), 0.21 eV (62%) in rev-vdW-DF2, 0.19 eV (57%) in RPBE. An apparent activation energy of sticking is only a rough measure of the saddle's energy from the gas. RPBE has no dispersion term, so can put a state that dispersion binds, as it does a large adsorbed molecule, far too high. The methods' agreement is therefore also counted without it. A value “on a cluster” is a hybrid's on the slab, corrected to the named method on a cluster that is cut from it, and so isn't independent of that hybrid's."}], "members": [{"member": "at the two atoms of one dimer (bare Ge and bare Ge)", "r²SCAN+rVV10": -0.13, "HSE06-D3(BJ)": -0.23, "rev-vdW-DF2": -0.01, "RPBE": 0.52, "ωB97M-V": -0.1}, {"member": "at the two atoms of one dimer (bare Si and bare As)", "note": "Its own record lists a doubt.", "r²SCAN+rVV10": 0.35, "HSE06-D3(BJ)": 0.13, "rev-vdW-DF2": 0.32, "RPBE": 1.17, "ωB97M-V on a cluster": 0.31}, {"member": "at the two atoms of one dimer (bare Si and bare C)", "r²SCAN+rVV10": -0.32, "CCSD(T) on a cluster": -0.29, "HSE06-D3(BJ)": -0.57, "rev-vdW-DF2": -0.32, "RPBE": 0.29, "ωB97M-V": -0.46}, {"member": "at the two atoms of one dimer (bare Si and bare Ga)", "r²SCAN+rVV10": -0.01, "HSE06-D3(BJ)": -0.13, "rev-vdW-DF2": -0.05, "RPBE": 0.6, "ωB97M-V on a cluster": 0.06}, {"member": "at the two atoms of one dimer (bare Si and bare Ge)", "r²SCAN+rVV10": -0.31, "HSE06-D3(BJ)": -0.44, "rev-vdW-DF2": -0.23, "RPBE": 0.3, "ωB97M-V": -0.36}, {"member": "at the two atoms of one dimer (bare Si and bare P)", "note": "Its own record lists a doubt. The program warned of one of its states in HSE06-D3(BJ).", "r²SCAN+rVV10": 0.7, "HSE06-D3(BJ)": 0.49, "rev-vdW-DF2": 0.6, "RPBE": 1.29}, {"member": "at the two atoms of one dimer (bare Si and bare Sb)", "note": "Other bonds changed too, so its value isn't this step's."}, {"member": "at the two atoms of one dimer (bare Si and bare Si)", "r²SCAN+rVV10": -0.34, "CCSD(T) on a cluster": -0.27, "HSE06-D3(BJ)": -0.52, "rev-vdW-DF2": -0.32, "RPBE": 0.19, "ωB97M-V on a cluster": -0.43}, {"member": "at the two atoms of one dimer (bare Si and bare Sn)", "note": "Its own record lists a doubt.", "r²SCAN+rVV10": -0.06, "HSE06-D3(BJ)": -0.14, "rev-vdW-DF2": 0.03, "RPBE": 0.55, "ωB97M-V on a cluster": -0.04}], "agreement": {"margin": 0.03, "all methods but RPBE and ωB97M-V on a cluster and CCSD(T) on a cluster": {"on_each_member's_sign": {"agree": 5, "disagree": 0, "too_close_to_tell": 3}, "on_each_pair's_order": {"agree": 23, "disagree": 2, "too_close_to_tell": 3}}, "all methods": {"on_each_member's_sign": {"agree": 2, "disagree": 6}, "on_each_pair's_order": {"agree": 22, "disagree": 3, "too_close_to_tell": 3}}, "HSE06-D3(BJ) against r²SCAN+rVV10": {"on_each_member's_sign": {"agree": 7, "disagree": 0, "too_close_to_tell": 1}, "on_each_pair's_order": {"agree": 24, "disagree": 0, "too_close_to_tell": 4}, "mean_difference": -0.161, "mean_absolute_difference_as_percent_of_the_mean_size": 58.1, "mean_absolute_difference_in_changes_between_members_as_percent_of_their_mean_size": 18.2}, "rev-vdW-DF2 against r²SCAN+rVV10": {"on_each_member's_sign": {"agree": 5, "disagree": 0, "too_close_to_tell": 3}, "on_each_pair's_order": {"agree": 23, "disagree": 2, "too_close_to_tell": 3}, "mean_difference": 0.0175, "mean_absolute_difference_as_percent_of_the_mean_size": 21.6, "mean_absolute_difference_in_changes_between_members_as_percent_of_their_mean_size": 21.9}, "ωB97M-V against r²SCAN+rVV10": {"on_each_member's_sign": {"agree": 3, "disagree": 0}, "on_each_pair's_order": {"agree": 2, "disagree": 0, "too_close_to_tell": 1}, "mean_difference": -0.0533, "mean_absolute_difference_as_percent_of_the_mean_size": 28.9, "mean_absolute_difference_in_changes_between_members_as_percent_of_their_mean_size": 89.5}, "RPBE against r²SCAN+rVV10": {"on_each_member's_sign": {"agree": 2, "disagree": 5, "too_close_to_tell": 1}, "on_each_pair's_order": {"agree": 24, "disagree": 0, "too_close_to_tell": 4}, "mean_difference": 0.629, "mean_absolute_difference_as_percent_of_the_mean_size": 226.6, "mean_absolute_difference_in_changes_between_members_as_percent_of_their_mean_size": 20.1}, "ωB97M-V on a cluster against r²SCAN+rVV10": {"on_each_member's_sign": {"agree": 3, "disagree": 0, "too_close_to_tell": 1}, "on_each_pair's_order": {"agree": 6, "disagree": 0}, "mean_difference": -0.01, "mean_absolute_difference_as_percent_of_the_mean_size": 28.9, "mean_absolute_difference_in_changes_between_members_as_percent_of_their_mean_size": 25.5}, "CCSD(T) on a cluster against r²SCAN+rVV10": {"on_each_member's_sign": {"agree": 2, "disagree": 0}, "on_each_pair's_order": {"agree": 0, "disagree": 0, "too_close_to_tell": 1}, "mean_difference": 0.05, "mean_absolute_difference_as_percent_of_the_mean_size": 15.2, "mean_absolute_difference_in_changes_between_members_as_percent_of_their_mean_size": null}}}, {"quantity": "the adsorption energy, in eV", "methods_and_checks": [{"for": ["at the two atoms of one dimer (bare Ge and bare Ge)", "at the two atoms of one dimer (bare Si and bare Ge)"], "about": "Plane-wave PAW DFT on slabs in the DFT code, with no zero-point terms. A learned potential proposed the structures, r²SCAN+rVV10 converged them, and any other method is a single point on those. This sort of step missed our check against measurements. Against 3 measured activation energies of hydrides' and HCl's sticking on Si(001) and Ge(001), with zero-point terms added and the lowest of our mechanisms for each, r²SCAN+rVV10 was off by 0.33 eV on average (98% of their mean size), and too low in each. On the same structures the error was 0.26 eV (77%) in HSE06-D3(BJ), 0.21 eV (62%) in rev-vdW-DF2, 0.19 eV (57%) in RPBE. An apparent activation energy of sticking is only a rough measure of the saddle's energy from the gas. RPBE has no dispersion term, so can put a state that dispersion binds, as it does a large adsorbed molecule, far too high. The methods' agreement is therefore also counted without it."}, {"for": ["at the two atoms of one dimer (bare Si and bare As)", "at the two atoms of one dimer (bare Si and bare C)", "at the two atoms of one dimer (bare Si and bare Ga)", "at the two atoms of one dimer (bare Si and bare P)", "at the two atoms of one dimer (bare Si and bare Si)", "at the two atoms of one dimer (bare Si and bare Sn)"], "about": "Plane-wave PAW DFT on slabs in the DFT code, with no zero-point terms. A learned potential proposed the structures, r²SCAN+rVV10 converged them, and any other method is a single point on those. This sort of step missed our check against measurements. Against 3 measured activation energies of hydrides' and HCl's sticking on Si(001) and Ge(001), with zero-point terms added and the lowest of our mechanisms for each, r²SCAN+rVV10 was off by 0.33 eV on average (98% of their mean size), and too low in each. On the same structures the error was 0.26 eV (77%) in HSE06-D3(BJ), 0.21 eV (62%) in rev-vdW-DF2, 0.19 eV (57%) in RPBE. An apparent activation energy of sticking is only a rough measure of the saddle's energy from the gas. RPBE has no dispersion term, so can put a state that dispersion binds, as it does a large adsorbed molecule, far too high. The methods' agreement is therefore also counted without it. A value “on a cluster” is a hybrid's on the slab, corrected to the named method on a cluster that is cut from it, and so isn't independent of that hybrid's."}], "members": [{"member": "at the two atoms of one dimer (bare Ge and bare Ge)", "r²SCAN+rVV10": -0.41, "HSE06-D3(BJ)": -0.53, "rev-vdW-DF2": -0.39, "RPBE": 0.08, "ωB97M-V": -0.53}, {"member": "at the two atoms of one dimer (bare Si and bare As)", "note": "Its own record lists a doubt.", "r²SCAN+rVV10": -0.31, "HSE06-D3(BJ)": -0.47, "rev-vdW-DF2": -0.3, "RPBE": 0.27, "ωB97M-V on a cluster": -0.43}, {"member": "at the two atoms of one dimer (bare Si and bare C)", "r²SCAN+rVV10": -0.4, "CCSD(T) on a cluster": -0.48, "HSE06-D3(BJ)": -0.6, "rev-vdW-DF2": -0.4, "RPBE": 0.34, "ωB97M-V": -0.54}, {"member": "at the two atoms of one dimer (bare Si and bare Ga)", "r²SCAN+rVV10": -0.46, "HSE06-D3(BJ)": -0.59, "rev-vdW-DF2": -0.43, "RPBE": 0.1, "ωB97M-V on a cluster": -0.53}, {"member": "at the two atoms of one dimer (bare Si and bare Ge)", "r²SCAN+rVV10": -0.43, "HSE06-D3(BJ)": -0.56, "rev-vdW-DF2": -0.42, "RPBE": 0.13, "ωB97M-V": -0.58}, {"member": "at the two atoms of one dimer (bare Si and bare P)", "note": "Its own record lists a doubt.", "r²SCAN+rVV10": -0.34, "CCSD(T) on a cluster": -0.44, "HSE06-D3(BJ)": -0.5, "rev-vdW-DF2": -0.35, "RPBE": 0.2, "ωB97M-V on a cluster": -0.45}, {"member": "at the two atoms of one dimer (bare Si and bare Si)", "r²SCAN+rVV10": -0.39, "CCSD(T) on a cluster": -0.4, "HSE06-D3(BJ)": -0.54, "rev-vdW-DF2": -0.4, "RPBE": 0.12, "ωB97M-V on a cluster": -0.53}, {"member": "at the two atoms of one dimer (bare Si and bare Sn)", "note": "Its own record lists a doubt.", "r²SCAN+rVV10": -0.43, "HSE06-D3(BJ)": -0.54, "rev-vdW-DF2": -0.41, "RPBE": 0.11, "ωB97M-V on a cluster": -0.55}], "agreement": {"margin": 0.03, "all methods but RPBE and ωB97M-V on a cluster and CCSD(T) on a cluster": {"on_each_member's_sign": {"agree": 8, "disagree": 0}, "on_each_pair's_order": {"agree": 12, "disagree": 1, "too_close_to_tell": 15}}, "all methods": {"on_each_member's_sign": {"agree": 0, "disagree": 8}, "on_each_pair's_order": {"agree": 8, "disagree": 8, "too_close_to_tell": 12}}, "HSE06-D3(BJ) against r²SCAN+rVV10": {"on_each_member's_sign": {"agree": 8, "disagree": 0}, "on_each_pair's_order": {"agree": 13, "disagree": 0, "too_close_to_tell": 15}, "mean_difference": -0.145, "mean_absolute_difference_as_percent_of_the_mean_size": 36.6, "mean_absolute_difference_in_changes_between_members_as_percent_of_their_mean_size": 57.7}, "rev-vdW-DF2 against r²SCAN+rVV10": {"on_each_member's_sign": {"agree": 8, "disagree": 0}, "on_each_pair's_order": {"agree": 13, "disagree": 0, "too_close_to_tell": 15}, "mean_difference": 0.00875, "mean_absolute_difference_as_percent_of_the_mean_size": 3.5, "mean_absolute_difference_in_changes_between_members_as_percent_of_their_mean_size": 30.1}, "ωB97M-V against r²SCAN+rVV10": {"on_each_member's_sign": {"agree": 3, "disagree": 0}, "on_each_pair's_order": {"agree": 0, "disagree": 0, "too_close_to_tell": 3}, "mean_difference": -0.137, "mean_absolute_difference_as_percent_of_the_mean_size": 33.1, "mean_absolute_difference_in_changes_between_members_as_percent_of_their_mean_size": null}, "RPBE against r²SCAN+rVV10": {"on_each_member's_sign": {"agree": 0, "disagree": 8}, "on_each_pair's_order": {"agree": 11, "disagree": 2, "too_close_to_tell": 15}, "mean_difference": 0.565, "mean_absolute_difference_as_percent_of_the_mean_size": 142.6, "mean_absolute_difference_in_changes_between_members_as_percent_of_their_mean_size": 133.7}, "ωB97M-V on a cluster against r²SCAN+rVV10": {"on_each_member's_sign": {"agree": 5, "disagree": 0}, "on_each_pair's_order": {"agree": 6, "disagree": 0, "too_close_to_tell": 4}, "mean_difference": -0.112, "mean_absolute_difference_as_percent_of_the_mean_size": 29.0, "mean_absolute_difference_in_changes_between_members_as_percent_of_their_mean_size": 38.5}, "CCSD(T) on a cluster against r²SCAN+rVV10": {"on_each_member's_sign": {"agree": 3, "disagree": 0}, "on_each_pair's_order": {"agree": 1, "disagree": 1, "too_close_to_tell": 1}, "mean_difference": -0.0633, "mean_absolute_difference_as_percent_of_the_mean_size": 16.8, "mean_absolute_difference_in_changes_between_members_as_percent_of_their_mean_size": 150.0}}}, {"quantity": "the reaction energy, in eV", "methods_and_checks": [{"for": ["at the two atoms of one dimer (bare Ge and bare Ge)", "at the two atoms of one dimer (bare Si and bare Ge)"], "about": "Plane-wave PAW DFT on slabs in the DFT code, with no zero-point terms. A learned potential proposed the structures, r²SCAN+rVV10 converged them, and any other method is a single point on those. This sort of step missed our check against measurements. Against 3 measured activation energies of hydrides' and HCl's sticking on Si(001) and Ge(001), with zero-point terms added and the lowest of our mechanisms for each, r²SCAN+rVV10 was off by 0.33 eV on average (98% of their mean size), and too low in each. On the same structures the error was 0.26 eV (77%) in HSE06-D3(BJ), 0.21 eV (62%) in rev-vdW-DF2, 0.19 eV (57%) in RPBE. An apparent activation energy of sticking is only a rough measure of the saddle's energy from the gas. RPBE has no dispersion term, so can put a state that dispersion binds, as it does a large adsorbed molecule, far too high. The methods' agreement is therefore also counted without it."}, {"for": ["at the two atoms of one dimer (bare Si and bare As)", "at the two atoms of one dimer (bare Si and bare C)", "at the two atoms of one dimer (bare Si and bare Ga)", "at the two atoms of one dimer (bare Si and bare P)", "at the two atoms of one dimer (bare Si and bare Sb)", "at the two atoms of one dimer (bare Si and bare Si)", "at the two atoms of one dimer (bare Si and bare Sn)"], "about": "Plane-wave PAW DFT on slabs in the DFT code, with no zero-point terms. A learned potential proposed the structures, r²SCAN+rVV10 converged them, and any other method is a single point on those. This sort of step missed our check against measurements. Against 3 measured activation energies of hydrides' and HCl's sticking on Si(001) and Ge(001), with zero-point terms added and the lowest of our mechanisms for each, r²SCAN+rVV10 was off by 0.33 eV on average (98% of their mean size), and too low in each. On the same structures the error was 0.26 eV (77%) in HSE06-D3(BJ), 0.21 eV (62%) in rev-vdW-DF2, 0.19 eV (57%) in RPBE. An apparent activation energy of sticking is only a rough measure of the saddle's energy from the gas. RPBE has no dispersion term, so can put a state that dispersion binds, as it does a large adsorbed molecule, far too high. The methods' agreement is therefore also counted without it. A value “on a cluster” is a hybrid's on the slab, corrected to the named method on a cluster that is cut from it, and so isn't independent of that hybrid's."}], "members": [{"member": "at the two atoms of one dimer (bare Ge and bare Ge)", "r²SCAN+rVV10": -1.68, "HSE06-D3(BJ)": -1.87, "rev-vdW-DF2": -1.44, "RPBE": -0.86, "ωB97M-V": -1.79}, {"member": "at the two atoms of one dimer (bare Si and bare As)", "note": "Its own record lists a doubt. The program warned of one of its states in HSE06-D3(BJ).", "r²SCAN+rVV10": -0.36, "HSE06-D3(BJ)": -0.59, "rev-vdW-DF2": -0.37, "RPBE": 0.43}, {"member": "at the two atoms of one dimer (bare Si and bare C)", "r²SCAN+rVV10": -2.51, "HSE06-D3(BJ)": -2.8, "rev-vdW-DF2": -2.37, "RPBE": -1.52, "ωB97M-V": -2.76}, {"member": "at the two atoms of one dimer (bare Si and bare Ga)", "r²SCAN+rVV10": -1.29, "HSE06-D3(BJ)": -1.36, "rev-vdW-DF2": -1.35, "RPBE": -0.7}, {"member": "at the two atoms of one dimer (bare Si and bare Ge)", "r²SCAN+rVV10": -2.19, "HSE06-D3(BJ)": -2.37, "rev-vdW-DF2": -1.95, "RPBE": -1.28, "ωB97M-V": -2.34}, {"member": "at the two atoms of one dimer (bare Si and bare P)", "note": "Its own record lists a doubt. The program warned of one of its states in HSE06-D3(BJ).", "r²SCAN+rVV10": -0.7, "HSE06-D3(BJ)": -0.96, "rev-vdW-DF2": -0.71, "RPBE": 0.1}, {"member": "at the two atoms of one dimer (bare Si and bare Sb)", "note": "Other bonds changed too, so its value isn't this step's."}, {"member": "at the two atoms of one dimer (bare Si and bare Si)", "r²SCAN+rVV10": -2.42, "CCSD(T) on a cluster": -2.43, "HSE06-D3(BJ)": -2.59, "rev-vdW-DF2": -2.25, "RPBE": -1.67, "ωB97M-V on a cluster": -2.5}, {"member": "at the two atoms of one dimer (bare Si and bare Sn)", "note": "Its own record lists a doubt.", "r²SCAN+rVV10": -1.82, "HSE06-D3(BJ)": -1.98, "rev-vdW-DF2": -1.58, "RPBE": -1.06, "ωB97M-V on a cluster": -1.95}], "agreement": {"margin": 0.03, "all methods but RPBE and CCSD(T) on a cluster and ωB97M-V on a cluster": {"on_each_member's_sign": {"agree": 8, "disagree": 0}, "on_each_pair's_order": {"agree": 28, "disagree": 0}}, "all methods": {"on_each_member's_sign": {"agree": 6, "disagree": 2}, "on_each_pair's_order": {"agree": 27, "disagree": 1}}, "HSE06-D3(BJ) against r²SCAN+rVV10": {"on_each_member's_sign": {"agree": 8, "disagree": 0}, "on_each_pair's_order": {"agree": 28, "disagree": 0}, "mean_difference": -0.194, "mean_absolute_difference_as_percent_of_the_mean_size": 12.0, "mean_absolute_difference_in_changes_between_members_as_percent_of_their_mean_size": 8.4}, "rev-vdW-DF2 against r²SCAN+rVV10": {"on_each_member's_sign": {"agree": 8, "disagree": 0}, "on_each_pair's_order": {"agree": 28, "disagree": 0}, "mean_difference": 0.119, "mean_absolute_difference_as_percent_of_the_mean_size": 8.6, "mean_absolute_difference_in_changes_between_members_as_percent_of_their_mean_size": 15.6}, "ωB97M-V against r²SCAN+rVV10": {"on_each_member's_sign": {"agree": 3, "disagree": 0}, "on_each_pair's_order": {"agree": 3, "disagree": 0}, "mean_difference": -0.17, "mean_absolute_difference_as_percent_of_the_mean_size": 8.0, "mean_absolute_difference_in_changes_between_members_as_percent_of_their_mean_size": 16.9}, "RPBE against r²SCAN+rVV10": {"on_each_member's_sign": {"agree": 6, "disagree": 2}, "on_each_pair's_order": {"agree": 27, "disagree": 1}, "mean_difference": 0.801, "mean_absolute_difference_as_percent_of_the_mean_size": 49.4, "mean_absolute_difference_in_changes_between_members_as_percent_of_their_mean_size": 14.3}, "ωB97M-V on a cluster against r²SCAN+rVV10": {"on_each_member's_sign": {"agree": 2, "disagree": 0}, "on_each_pair's_order": {"agree": 1, "disagree": 0}, "mean_difference": -0.105, "mean_absolute_difference_as_percent_of_the_mean_size": 5.0, "mean_absolute_difference_in_changes_between_members_as_percent_of_their_mean_size": 8.3}}}]}